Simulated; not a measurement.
{"formula": "Pt3B2", "space_group": "R-3c", "property": "optical response and colour of a metal", "method": {"name": "r²SCAN", "program": "dft", "known_error": "In our tests on 21 metals, its reflectance near 633 nm missed the measured one by 4 percentage points in the median, but by 19 to 28 in copper, TiN and AuAl₂, and in an earlier test by 38 in VN."}, "notes": ["The spectrum is that of independent particles, without local fields or spin–orbit coupling. The free electrons' damping isn't calculated, but taken as 0.1 eV. The transitions between bands are smeared by 0.1 eV, and their lifetimes, which would smooth peaks and dips, are left out.", "A reflectance is a flat surface's at normal incidence, and the colour is that of its mirror reflection in daylight. They and ε are means over polarisations. The film is free-standing and has that mean ε, and the sunlight is AM1.5G. The sphere is far smaller than the wavelength, and a value for a range is a mean over photon energy.", "The lowest plasmon is taken as the first energy at which ε₁ rises through zero with an ε₂ under 2, or under 5 if that zero is sharp. The strongest peak of energy loss can lie far higher. Over 8 eV ε₁ often grazes zero, so the plasmon can be many eV wide, and another zero could have counted. Its energy hasn't been tested against measurement."], "structure": {"cell": {"a": 5.91, "c": 12.185}, "sites": [["Pt", "18e", 0.3245, 0, 0.25], ["B", "12c", 0, 0, 0.1509]], "relaxed_in": "r²SCAN", "starting_structure": "a calculated one from the Alexandria database"}, "values": {"unscreened_plasma_energy_of_free_electrons_eV": 4.99, "least_unscreened_plasma_energy_over_polarisations_eV": 4.93, "polarisation_of_plasmon_and_onset": "none, as they are those of the mean ε", "lowest_plasmon_eV": 21.19, "interband_onset_eV": null, "reflectance_percent": {"450 nm": 49, "550 nm": 49, "633 nm": 47, "650 nm": 47}, "permittivity_at_633_nm": {"ε1": 8.8, "ε2": 18}, "interband_ε2": {"0.5 eV": 4.4, "0.75 eV": 22, "1 eV": 22, "1.25 eV": 17, "1.5 eV": 19, "2 eV": 18, "3 eV": 16, "5 eV": 13}, "colour_CIELAB": {"L*": 75, "a*": 0, "b*": 0, "C*": 0}, "sunlight_absorbed_by_an_opaque_piece_percent": 48, "daylight_through_a_10_nm_film_percent": 23, "width_of_hyperbolic_range_eV": 0.0, "absorption_of_a_small_sphere_in_water_um2_per_um3": {"400 to 700 nm": 11, "700 to 1350 nm": 5.8}, "mean_interband_ε2_from_800_to_2500_nm": 18}, "ground_state": {"method": "r²SCAN", "program": "dft", "energy_above_hull_meV_per_atom": 10, "magnetic_order": "none"}, "notes_on_the_results": {"notes": ["The free electrons' plasma energy is 4.99 eV (4.9 across c and 5.1 along c). The mean ε₁ first rises through zero at 1.10 eV, but with an ε₂ of 22 that is too damped to count as a plasmon. The lowest zero that is sharp, or has little loss, is the plasmon at 21.19 eV.", "Up to 8 eV, the mean ε₂ of the transitions between bands has local peaks of 23 at 0.9 eV, 21 at 2.1 eV and 16 at 4.8 eV. It is already over 1 at 0.3 eV, the lowest energy that is looked at, so no onset is given. A clear window, in which it stays under 1 just above the plasmon, is looked for only where the plasmon lies under 5 eV.", "At 633 nm, depending on the polarisation, it reflects 44% across c and 53% along c, a contrast of 8 points by the unrounded values.", "The absorption of a small sphere of it in water has no strong, clear peak between 0.5 and 5 eV, but rises to 38 μm² per μm³ by 5 eV. The sphere's plasmon needs ε₁ near −3.5 and a small ε₂.", "From 4.82 eV to 6.16 eV, ε₁ is negative for one polarisation and positive for another, and that is the widest of several such stretches. But to count as hyperbolic it has to be larger in size than ε₂ in both, and no such range is 0.05 eV wide. Within that stretch it comes nearest at 5.28 eV, where ε is −3.7 + 13i across c and 2.3 + 8.5i along c."]}, "run_times": {"this_property": ["r²SCAN single point with independent-particle optics (10 atoms, 8×8×8 k-mesh, 70 empty bands): 20 min on 4 vCPUs (AMD EPYC)."]}}